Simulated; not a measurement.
{"series": "The ions of FeBrₙ(CO)3, in the gas", "what_changes": "the number of Br ligands, n", "about": "These values are gathered from the members' own records, and the series may have further members that aren't given here. A pair of members is compared in the methods that have both. The methods disagree on it if two put it in opposite orders, each by more than any stated margin, and it's otherwise too close to tell if one is within that margin. Signs are counted likewise. A percentage is null where the mean size is within the margin. Agreement between methods doesn't show that they're right.", "quantities": [{"quantity": "the vertical ionisation energy, in eV", "methods_and_checks": ["Single points in PySCF, in a triple-zeta basis with diffuse functions (quadruple zeta for CCSD(T)), on ωB97X-D3(BJ) structures, with a shared spin–orbit shift and, unless the value is vertical, zero-point energy. A member may never have been made. The check that follows covers only the members that are marked as within it. On 24 measured vertical ionisation energies of transition metals' compounds (d⁰ and d¹⁰ halides and oxides, metallocenes and two carbonyls), ωB97M-V is off by a mean of 0.22 eV (2.3%), which passes the limit of 5% that was set beforehand, as do its trends."], "members": [{"member": "Fe(CO)3", "note": "CCSD(T) is unsure, since its triples move it by 0.67 eV for this value. In the reference determinant of CCSD(T), Fe(CO)3 is a mixture of spins (⟨S²⟩ is 2.20, against 2.00 for a pure triplet), which makes CCSD(T) and B2GP-PLYP-D3(BJ) less sure.", "ωB97M-V": 7.28, "PBE0-D3(BJ)": 7.5, "r²SCAN-D4": 8.07, "B2GP-PLYP-D3(BJ)": 7.74, "CCSD(T)": 7.5}, {"member": "FeBr(CO)3", "note": "The methods disagree on the spin of FeBr(CO)3: the quartet is lower in ωB97M-V, by up to 0.05 eV. The relaxed FeBr(CO)3 is taken as the doublet in every method.", "ωB97M-V": 8.4, "PBE0-D3(BJ)": 8.45, "r²SCAN-D4": 8.7, "B2GP-PLYP-D3(BJ)": 9.07, "CCSD(T)": 8.58}], "agreement": {"margin": 0.05, "all methods": {"on_each_member's_sign": {"agree": 2, "disagree": 0}, "on_each_pair's_order": {"agree": 1, "disagree": 0}}, "PBE0-D3(BJ) against ωB97M-V": {"on_each_member's_sign": {"agree": 2, "disagree": 0}, "on_each_pair's_order": {"agree": 1, "disagree": 0}, "mean_difference": 0.135, "mean_absolute_difference_as_percent_of_the_mean_size": 1.7, "mean_absolute_difference_in_changes_between_members_as_percent_of_their_mean_size": 15.2}, "r²SCAN-D4 against ωB97M-V": {"on_each_member's_sign": {"agree": 2, "disagree": 0}, "on_each_pair's_order": {"agree": 1, "disagree": 0}, "mean_difference": 0.545, "mean_absolute_difference_as_percent_of_the_mean_size": 7.0, "mean_absolute_difference_in_changes_between_members_as_percent_of_their_mean_size": 43.8}, "B2GP-PLYP-D3(BJ) against ωB97M-V": {"on_each_member's_sign": {"agree": 2, "disagree": 0}, "on_each_pair's_order": {"agree": 1, "disagree": 0}, "mean_difference": 0.565, "mean_absolute_difference_as_percent_of_the_mean_size": 7.2, "mean_absolute_difference_in_changes_between_members_as_percent_of_their_mean_size": 18.7}, "CCSD(T) against ωB97M-V": {"on_each_member's_sign": {"agree": 2, "disagree": 0}, "on_each_pair's_order": {"agree": 1, "disagree": 0}, "mean_difference": 0.2, "mean_absolute_difference_as_percent_of_the_mean_size": 2.6, "mean_absolute_difference_in_changes_between_members_as_percent_of_their_mean_size": 3.6}}}, {"quantity": "the adiabatic ionisation energy, in eV", "methods_and_checks": ["Single points in PySCF, in a triple-zeta basis with diffuse functions (quadruple zeta for CCSD(T)), on ωB97X-D3(BJ) structures, with a shared spin–orbit shift and, unless the value is vertical, zero-point energy. A member may never have been made. Each ion has the lowest form that any start reached. Other isomers weren't searched for, and may lie lower. The check that follows covers only the members that are marked as within it. On 23 measured adiabatic ionisation energies of transition metals' compounds (small oxides, carbonyls, Cp compounds and three monofluorides), ωB97M-V is off by a mean of 0.22 eV (2.9%), which passes the limit of 5% that was set beforehand, as do its trends."], "members": [{"member": "Fe(CO)3", "note": "It's within the check. ωB97M-V is 0.54 eV from CCSD(T) for this value, so the main value is unsure. CCSD(T) is unsure, since its triples move it by 0.91 eV for this value. Its own record has more doubts.", "ωB97M-V": 6.62, "PBE0-D3(BJ)": 7.05, "r²SCAN-D4": 7.84, "B2GP-PLYP-D3(BJ)": 7.31, "CCSD(T)": 7.16}, {"member": "FeBr(CO)3", "note": "The methods disagree on the spin of FeBr(CO)3: the quartet is lower in ωB97M-V, by up to 0.05 eV. The relaxed FeBr(CO)3 is taken as the doublet in every method. ωB97M-V is 0.40 eV from CCSD(T) for this value, so the main value is unsure. Its own record has more doubts.", "ωB97M-V": 7.46, "PBE0-D3(BJ)": 7.79, "r²SCAN-D4": 8.55, "B2GP-PLYP-D3(BJ)": 8.38, "CCSD(T)": 7.85}], "agreement": {"margin": 0.05, "all methods": {"on_each_member's_sign": {"agree": 2, "disagree": 0}, "on_each_pair's_order": {"agree": 1, "disagree": 0}}, "PBE0-D3(BJ) against ωB97M-V": {"on_each_member's_sign": {"agree": 2, "disagree": 0}, "on_each_pair's_order": {"agree": 1, "disagree": 0}, "mean_difference": 0.38, "mean_absolute_difference_as_percent_of_the_mean_size": 5.4, "mean_absolute_difference_in_changes_between_members_as_percent_of_their_mean_size": 11.9}, "r²SCAN-D4 against ωB97M-V": {"on_each_member's_sign": {"agree": 2, "disagree": 0}, "on_each_pair's_order": {"agree": 1, "disagree": 0}, "mean_difference": 1.16, "mean_absolute_difference_as_percent_of_the_mean_size": 16.4, "mean_absolute_difference_in_changes_between_members_as_percent_of_their_mean_size": 15.5}, "B2GP-PLYP-D3(BJ) against ωB97M-V": {"on_each_member's_sign": {"agree": 2, "disagree": 0}, "on_each_pair's_order": {"agree": 1, "disagree": 0}, "mean_difference": 0.805, "mean_absolute_difference_as_percent_of_the_mean_size": 11.4, "mean_absolute_difference_in_changes_between_members_as_percent_of_their_mean_size": 27.4}, "CCSD(T) against ωB97M-V": {"on_each_member's_sign": {"agree": 2, "disagree": 0}, "on_each_pair's_order": {"agree": 1, "disagree": 0}, "mean_difference": 0.465, "mean_absolute_difference_as_percent_of_the_mean_size": 6.6, "mean_absolute_difference_in_changes_between_members_as_percent_of_their_mean_size": 17.9}}}, {"quantity": "the adiabatic electron affinity, in eV", "methods_and_checks": ["Single points in PySCF, in a triple-zeta basis with diffuse functions (quadruple zeta for CCSD(T)), on ωB97X-D3(BJ) structures, with a shared spin–orbit shift and, unless the value is vertical, zero-point energy. A member may never have been made. Each ion has the lowest form that any start reached. Other isomers weren't searched for, and may lie lower. The check that follows covers only the members that are marked as within it. On 36 measured adiabatic electron affinities of transition metals' compounds (mostly oxides and carbonyls, with only two halides), ωB97M-V is off by a mean of 0.20 eV (9.8%), which passes the limit of 12% that was set beforehand, as do its trends."], "members": [{"member": "Fe(CO)3", "note": "The methods disagree on the spin of Fe(CO)3⁻: the quartet is lower in B2GP-PLYP-D3(BJ), by up to 0.21 eV. The relaxed Fe(CO)3⁻ is taken as the doublet in every method. ωB97M-V is 0.39 eV from CCSD(T) for this value, so the main value is unsure. Its own record has more doubts.", "ωB97M-V": 1.36, "PBE0-D3(BJ)": 1.58, "r²SCAN-D4": 1.91, "B2GP-PLYP-D3(BJ)": 1.48, "CCSD(T)": 1.75}, {"member": "FeBr(CO)3", "note": "The methods disagree on the spin of FeBr(CO)3: the quartet is lower in ωB97M-V, by up to 0.05 eV. The relaxed FeBr(CO)3 is taken as the doublet in every method. In the reference determinant of CCSD(T), FeBr(CO)3⁻ is a mixture of spins (⟨S²⟩ is 2.61, against 2.00 for a pure triplet), which makes CCSD(T) and B2GP-PLYP-D3(BJ) less sure.", "ωB97M-V": 2.53, "PBE0-D3(BJ)": 2.75, "r²SCAN-D4": 3.01, "B2GP-PLYP-D3(BJ)": 2.04, "CCSD(T)": 2.78}], "agreement": {"margin": 0.05, "all methods": {"on_each_member's_sign": {"agree": 2, "disagree": 0}, "on_each_pair's_order": {"agree": 1, "disagree": 0}}, "PBE0-D3(BJ) against ωB97M-V": {"on_each_member's_sign": {"agree": 2, "disagree": 0}, "on_each_pair's_order": {"agree": 1, "disagree": 0}, "mean_difference": 0.22, "mean_absolute_difference_as_percent_of_the_mean_size": 11.3, "mean_absolute_difference_in_changes_between_members_as_percent_of_their_mean_size": 0.0}, "r²SCAN-D4 against ωB97M-V": {"on_each_member's_sign": {"agree": 2, "disagree": 0}, "on_each_pair's_order": {"agree": 1, "disagree": 0}, "mean_difference": 0.515, "mean_absolute_difference_as_percent_of_the_mean_size": 26.5, "mean_absolute_difference_in_changes_between_members_as_percent_of_their_mean_size": 6.0}, "B2GP-PLYP-D3(BJ) against ωB97M-V": {"on_each_member's_sign": {"agree": 2, "disagree": 0}, "on_each_pair's_order": {"agree": 1, "disagree": 0}, "mean_difference": -0.185, "mean_absolute_difference_as_percent_of_the_mean_size": 15.7, "mean_absolute_difference_in_changes_between_members_as_percent_of_their_mean_size": 52.1}, "CCSD(T) against ωB97M-V": {"on_each_member's_sign": {"agree": 2, "disagree": 0}, "on_each_pair's_order": {"agree": 1, "disagree": 0}, "mean_difference": 0.32, "mean_absolute_difference_as_percent_of_the_mean_size": 16.5, "mean_absolute_difference_in_changes_between_members_as_percent_of_their_mean_size": 12.0}}}, {"quantity": "the peak of the total cross section for ionisation by electrons, in Å²", "methods_and_checks": ["The binary-encounter-Bethe (BEB) model, on PySCF's Hartree–Fock orbitals with its threshold moved to DFT's ionisation energy, or on G₀W₀'s levels from ωB97X-D3(BJ). Both have core potentials beyond Ne. On 1 measured peak cross section of a transition metal's compound, BEB on Hartree–Fock's levels is off by 0.30 Å² (2.0%), but that is too few to judge."], "members": [{"member": "Fe(CO)3", "note": "In the reference determinant of CCSD(T), Fe(CO)3 is a mixture of spins (⟨S²⟩ is 2.20, against 2.00 for a pure triplet), which makes CCSD(T) and B2GP-PLYP-D3(BJ) less sure.", "BEB on Hartree–Fock's levels": 11.1, "BEB on G₀W₀'s levels": 13.7}, {"member": "FeBr(CO)3", "note": "The methods disagree on the spin of FeBr(CO)3: the quartet is lower in ωB97M-V, by up to 0.05 eV. The relaxed FeBr(CO)3 is taken as the doublet in every method.", "BEB on Hartree–Fock's levels": 14.3, "BEB on G₀W₀'s levels": 16.7}], "agreement": {"BEB on G₀W₀'s levels against BEB on Hartree–Fock's levels": {"on_each_member's_sign": {"agree": 2, "disagree": 0}, "on_each_pair's_order": {"agree": 1, "disagree": 0}, "mean_difference": 2.5, "mean_absolute_difference_as_percent_of_the_mean_size": 19.7, "mean_absolute_difference_in_changes_between_members_as_percent_of_their_mean_size": 6.3}}}, {"quantity": "the mean static electronic polarisability, in Å³", "methods_and_checks": ["ωB97M-V without its VV10 term, in PySCF, with all electrons in x2c-TZVPPall and diffuse functions. The polarisability is the electronic part alone, from the dipole in small static fields. The check that follows covers only the members that are marked as within it. On 16 measured polarisabilities (of hydrides, halides, three metallocenes and OsO4), ωB97M-V is off by a mean of 0.31 Å³ (3.6%), which passes the limit of 6% that was set beforehand, as do its trends."], "members": [{"member": "Fe(CO)3", "note": "In the reference determinant of CCSD(T), Fe(CO)3 is a mixture of spins (⟨S²⟩ is 2.20, against 2.00 for a pure triplet), which makes CCSD(T) and B2GP-PLYP-D3(BJ) less sure.", "ωB97M-V": 12.6}, {"member": "FeBr(CO)3", "note": "The methods disagree on the spin of FeBr(CO)3: the quartet is lower in ωB97M-V, by up to 0.05 eV. The relaxed FeBr(CO)3 is taken as the doublet in every method.", "ωB97M-V": 14.5}]}]}